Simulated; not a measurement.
{"formula": "Sm", "space_group": "R-3m", "property": "sound speeds, the Debye temperature, and rough estimates of the thermal conductivity", "method": {"name": "Christoffel's equation for sound, starting from the crystal as relaxed in rev-vdW-DF2", "program": "VASP 6.6.1", "run_in": "rev-vdW-DF2", "by_quantity": ["Debye temperature, longitudinal speed of sound, transverse speed of sound: rev-vdW-DF2, from the elastic constants"], "in_general": "The elastic constants, from strained cells in the ground state's own method, give the speeds and the Debye temperature. Cahill's model gives the conductivity of a glass, and Slack's formula a rough one for the crystal, with no scattering calculated and the anharmonicity guessed from Poisson's ratio. In our test on 51 measured crystals, with r²SCAN's elastic constants, Slack's was typically off by a factor of 2.6, either way. The ground state's own program gives the stresses. Our own scripts fit the elastic constants to them, and apply the published formulas.", "caveats": ["Our PAW files hold the 4f electrons of Sm in the core, as those of a trivalent ion, so its 4f moments and levels are left out unless a method treats that shell by name."]}, "structure": {"cell": {"a": 3.603, "c": 26.007}, "sites": [["Sm", "3a", 0, 0, 0], ["Sm", "6c", 0, 0, 0.2226]], "relaxed_in": "rev-vdW-DF2", "starting_structure": "a measured one from the Crystallography Open Database"}, "values": {"longitudinal_sound_speed_of_a_polycrystal_in_km/s": 3.03, "shear_sound_speed_of_a_polycrystal_in_km/s": 1.75, "Debye_mean_of_the_sound_speeds_in_km/s": 1.94, "highest_sound_speed_in_any_direction_in_km/s": 3.23, "lowest_sound_speed_in_any_direction_in_km/s": 1.57, "acoustic_impedance_of_a_polycrystal_in_MRayl": 23.3, "Debye_temperature_from_the_elastic_constants_in_K": 181, "least_lattice_thermal_conductivity_at_300_K_by_Cahill's_model_in_W/(m_K)": 0.35, "lattice_thermal_conductivity_at_300_K_by_Slack's_formula_in_W/(m_K)": null}, "notes_on_the_results": {"notes": ["Sound, from the elastic constants by VASP's rev-vdW-DF2: in a polycrystal 3.03 km/s lengthwise and 1.75 in shear, from a bulk modulus of 39.3 GPa, a shear modulus of 23.6 GPa and a density of 7.68 g/cm³. Its acoustic impedance is 23.3 MRayl.", "The three waves' speeds in km/s are 3.09, 1.85 and 1.57 along a; 3.23, 1.64 and 1.64 along c. Over all directions they range from 1.57 to 3.23.", "Debye temperature: 181 K, from a mean speed of 1.94 km/s, which is over the single crystal's directions and weights the slowest waves most.", "Cahill's model gives 0.35 W/(m K) at 300 K for the conductivity that its lattice would have as a glass, which is roughly the least that it could have.", "In rev-vdW-DF2 it is a metal, whose electrons carry and scatter heat, so Slack's estimate is left out."]}, "run_times": {"this_calculation": ["The learned potential PET-OMat, finite-difference Hessian to precondition DFT's relaxation, 4 runs (3 atoms): 8 to 9 s each on 4 vCPUs (Intel Xeon), summing to 33 s.", "VASP, rev-vdW-DF2 relaxation in a fixed cell for the elastic constants, 4 runs (3 atoms, 20×20×20 k-mesh): from 12 min (2 steps) to 22 min (3 steps) on 16 vCPUs, summing to 66 min.", "Together these used 18 vCPU-hours."]}}